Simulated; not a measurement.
{"series": "Exchange of X in BX3 with H2S, in the gas", "what_changes": "the ligand X", "about": "These values are gathered from the members' own records, and the series may have further members that aren't given here. A pair of members is compared in the methods that have both. The methods disagree on it if two put it in opposite orders, each by more than any stated margin, and it's otherwise too close to tell if one is within that margin. Signs are counted likewise. A percentage is null where the mean size is within the margin. Agreement between methods doesn't show that they're right.", "quantities": [{"quantity": "the reaction's enthalpy at 298 K, in kJ/mol", "methods_and_checks": ["Single points, in Gaussian bases, on PBE0-D3(BJ) structures, with shared vibrational and spin–orbit terms. CCSD(T) is in a triple-zeta basis, with MP2's correction to quadruple zeta. A member may never have been made. The check that follows covers only the members that are marked as within it. On 30 measured exchange enthalpies (nearly all the mean, per ligand, of replacing all of a centre's halides, methyls or hydrides with HF or water), ωB97M-V is off by a mean of 5 kJ/mol (11%), and passes the marks that were set beforehand."], "members": [{"member": "BH3 (X = H)", "ωB97M-V": -86.9, "PBE0-D3(BJ)": -93.8, "r²SCAN-D4": -99.1, "ωB97M(2)": -88.1, "CCSD(T)": -87.5}, {"member": "BMe3 (X = Me)", "ωB97M-V": -80.4, "PBE0-D3(BJ)": -85.4, "r²SCAN-D4": -87.3, "ωB97M(2)": -84.5, "CCSD(T)": -84.5}, {"member": "BEt3 (X = Et)", "ωB97M-V": -80.3, "PBE0-D3(BJ)": -86.8, "r²SCAN-D4": -88.1, "ωB97M(2)": -85.2, "CCSD(T)": -85.1}, {"member": "BF3 (X = F)", "ωB97M-V": 80.4, "PBE0-D3(BJ)": 73.3, "r²SCAN-D4": 79.2, "ωB97M(2)": 78.9, "CCSD(T)": 81.8}, {"member": "BCl3 (X = Cl)", "ωB97M-V": 8.3, "PBE0-D3(BJ)": 4.0, "r²SCAN-D4": 5.9, "ωB97M(2)": 6.6, "CCSD(T)": 6.1}, {"member": "BBr3 (X = Br)", "ωB97M-V": -6.6, "PBE0-D3(BJ)": -8.8, "r²SCAN-D4": -8.1, "ωB97M(2)": -5.9, "CCSD(T)": -5.6}, {"member": "B(NEtMe)3 (X = NEtMe, ethylmethylamido)", "ωB97M-V": 22.4, "PBE0-D3(BJ)": 14.3, "r²SCAN-D4": 17.1, "ωB97M(2)": 19.6, "CCSD(T)": 20.1}, {"member": "B(NEt2)3 (X = NEt2, diethylamido)", "ωB97M-V": 22.9, "PBE0-D3(BJ)": 13.7, "r²SCAN-D4": 16.2, "ωB97M(2)": 19.8, "CCSD(T)": 20.6}, {"member": "B(OMe)3 (X = OMe, methoxo)", "ωB97M-V": 70.0, "PBE0-D3(BJ)": 61.1, "r²SCAN-D4": 66.3, "ωB97M(2)": 68.2, "CCSD(T)": 70.0}, {"member": "B(OEt)3 (X = OEt, ethoxo)", "ωB97M-V": 71.8, "PBE0-D3(BJ)": 62.1, "r²SCAN-D4": 67.5, "ωB97M(2)": 69.4, "CCSD(T)": 71.6}, {"member": "B(OiPr)3 (X = OiPr, isopropoxo)", "ωB97M-V": 72.0, "PBE0-D3(BJ)": 61.5, "r²SCAN-D4": 67.0, "ωB97M(2)": 69.4, "CCSD(T)": 71.6}, {"member": "B(OtBu)3 (X = OtBu, tert-butoxo)", "ωB97M-V": 70.9, "PBE0-D3(BJ)": 58.9, "r²SCAN-D4": 64.8, "ωB97M(2)": 67.3, "CCSD(T)": 69.7}], "agreement": {"margin": 4.0, "all methods": {"on_each_member's_sign": {"agree": 11, "disagree": 0, "too_close_to_tell": 1}, "on_each_pair's_order": {"agree": 56, "disagree": 0, "too_close_to_tell": 10}}, "PBE0-D3(BJ) against ωB97M-V": {"on_each_member's_sign": {"agree": 11, "disagree": 0, "too_close_to_tell": 1}, "on_each_pair's_order": {"agree": 58, "disagree": 0, "too_close_to_tell": 8}, "mean_difference": -7.53, "mean_absolute_difference_as_percent_of_the_mean_size": 13.4, "mean_absolute_difference_in_changes_between_members_as_percent_of_their_mean_size": 4.5}, "r²SCAN-D4 against ωB97M-V": {"on_each_member's_sign": {"agree": 12, "disagree": 0}, "on_each_pair's_order": {"agree": 58, "disagree": 0, "too_close_to_tell": 8}, "mean_difference": -5.26, "mean_absolute_difference_as_percent_of_the_mean_size": 9.4, "mean_absolute_difference_in_changes_between_members_as_percent_of_their_mean_size": 4.7}, "ωB97M(2) against ωB97M-V": {"on_each_member's_sign": {"agree": 12, "disagree": 0}, "on_each_pair's_order": {"agree": 56, "disagree": 0, "too_close_to_tell": 10}, "mean_difference": -2.42, "mean_absolute_difference_as_percent_of_the_mean_size": 4.5, "mean_absolute_difference_in_changes_between_members_as_percent_of_their_mean_size": 2.3}, "CCSD(T) against ωB97M-V": {"on_each_member's_sign": {"agree": 12, "disagree": 0}, "on_each_pair's_order": {"agree": 56, "disagree": 0, "too_close_to_tell": 10}, "mean_difference": -1.31, "mean_absolute_difference_as_percent_of_the_mean_size": 3.0, "mean_absolute_difference_in_changes_between_members_as_percent_of_their_mean_size": 3.0}}}, {"quantity": "the saddle point's enthalpy over the separate reactants at 298 K, in kJ/mol", "methods_and_checks": ["Single points, in Gaussian bases, on PBE0-D3(BJ) structures, with shared vibrational and spin–orbit terms. CCSD(T) is in a triple-zeta basis, with MP2's correction to quadruple zeta. A member may never have been made. The check that follows covers only the members that are marked as within it. A check on 9 measured activation energies (of β-hydride elimination from alkyls of B, Al and Ga, and of the decay of SiH4, Si2H6 and GeH4) missed its marks, as only 5 gave a saddle in PBE0. With ωB97M-V added for such saddles, 9 of the same cases give one, and ωB97M-V is off by a mean of 10 kJ/mol (6.3%), and most on Si2H6, whose saddle lies under its products. Its changes between like molecules are 83% off, and too few are clear for a verdict. Any complex of the two reactants isn't calculated here. Where a Lewis acid meets a base such as NH3 or H2O, the barrier from their complex can be higher by 100 kJ/mol or more."], "members": [{"member": "BH3 (X = H)", "ωB97M-V": 15.3, "PBE0-D3(BJ)": -14.4, "r²SCAN-D4": -15.1, "ωB97M(2)": 18.9, "CCSD(T)": 22.3}, {"member": "BMe3 (X = Me)", "ωB97M-V": 95.3, "PBE0-D3(BJ)": 70.2, "r²SCAN-D4": 71.3, "ωB97M(2)": 94.5, "CCSD(T)": 92.6}, {"member": "BEt3 (X = Et)", "ωB97M-V": 85.8, "PBE0-D3(BJ)": 61.5, "r²SCAN-D4": 62.9, "ωB97M(2)": 83.7, "CCSD(T)": 81.1}, {"member": "BF3 (X = F)", "ωB97M-V": 119.6, "PBE0-D3(BJ)": 106.0, "r²SCAN-D4": 102.1, "ωB97M(2)": 126.2, "CCSD(T)": 132.1}, {"member": "BCl3 (X = Cl)", "ωB97M-V": 88.9, "PBE0-D3(BJ)": 66.1, "r²SCAN-D4": 66.9, "ωB97M(2)": 93.4, "CCSD(T)": 92.2}, {"member": "BBr3 (X = Br)", "ωB97M-V": 73.3, "PBE0-D3(BJ)": 48.4, "r²SCAN-D4": 49.7, "ωB97M(2)": 76.4, "CCSD(T)": 74.1}, {"member": "B(NEtMe)3 (X = NEtMe, ethylmethylamido)", "ωB97M-V": 71.1, "PBE0-D3(BJ)": 66.8, "r²SCAN-D4": 68.0, "ωB97M(2)": 73.0, "CCSD(T)": 72.6}, {"member": "B(NEt2)3 (X = NEt2, diethylamido)", "ωB97M-V": 69.2, "PBE0-D3(BJ)": 65.3, "r²SCAN-D4": 67.6, "ωB97M(2)": 72.5, "CCSD(T)": 72.5}, {"member": "B(OMe)3 (X = OMe, methoxo)", "ωB97M-V": 117.6, "PBE0-D3(BJ)": 102.7, "r²SCAN-D4": 100.4, "ωB97M(2)": 120.8, "CCSD(T)": 121.4}, {"member": "B(OEt)3 (X = OEt, ethoxo)", "ωB97M-V": 115.9, "PBE0-D3(BJ)": 101.2, "r²SCAN-D4": 98.9, "ωB97M(2)": 118.7, "CCSD(T)": 119.9}, {"member": "B(OiPr)3 (X = OiPr, isopropoxo)", "ωB97M-V": 114.3, "PBE0-D3(BJ)": 100.7, "r²SCAN-D4": 99.0, "ωB97M(2)": 117.6, "CCSD(T)": 118.3}, {"member": "B(OtBu)3 (X = OtBu, tert-butoxo)", "ωB97M-V": 117.1, "PBE0-D3(BJ)": 104.6, "r²SCAN-D4": 103.7, "ωB97M(2)": 121.7, "CCSD(T)": 122.6}], "agreement": {"margin": 4.0, "all methods": {"on_each_member's_sign": {"agree": 11, "disagree": 1}, "on_each_pair's_order": {"agree": 45, "disagree": 3, "too_close_to_tell": 18}}, "PBE0-D3(BJ) against ωB97M-V": {"on_each_member's_sign": {"agree": 11, "disagree": 1}, "on_each_pair's_order": {"agree": 48, "disagree": 2, "too_close_to_tell": 16}, "mean_difference": -17.0, "mean_absolute_difference_as_percent_of_the_mean_size": 18.9, "mean_absolute_difference_in_changes_between_members_as_percent_of_their_mean_size": 28.9}, "r²SCAN-D4 against ωB97M-V": {"on_each_member's_sign": {"agree": 11, "disagree": 1}, "on_each_pair's_order": {"agree": 46, "disagree": 3, "too_close_to_tell": 17}, "mean_difference": -17.3, "mean_absolute_difference_as_percent_of_the_mean_size": 19.2, "mean_absolute_difference_in_changes_between_members_as_percent_of_their_mean_size": 28.5}, "ωB97M(2) against ωB97M-V": {"on_each_member's_sign": {"agree": 12, "disagree": 0}, "on_each_pair's_order": {"agree": 52, "disagree": 0, "too_close_to_tell": 14}, "mean_difference": 2.83, "mean_absolute_difference_as_percent_of_the_mean_size": 3.7, "mean_absolute_difference_in_changes_between_members_as_percent_of_their_mean_size": 7.6}, "CCSD(T) against ωB97M-V": {"on_each_member's_sign": {"agree": 12, "disagree": 0}, "on_each_pair's_order": {"agree": 52, "disagree": 0, "too_close_to_tell": 14}, "mean_difference": 3.19, "mean_absolute_difference_as_percent_of_the_mean_size": 4.9, "mean_absolute_difference_in_changes_between_members_as_percent_of_their_mean_size": 14.7}}}]}